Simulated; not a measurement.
{"material": "amorphous Ta₄₀Zr₄₀Ge₂₀ oxide", "nominal_atomic_percent": {"Ge": 6.25, "O": 68.75, "Ta": 12.5, "Zr": 12.5}, "how_its_cells_were_made": "The learned potential PET-MAD-S 1.6 cooled 6 melts of about 96 atoms (starting temperature 3900 to 4500 K) at 85 to 98 K/ps, with its pressure corrected to DFT's, to 45% of their starting temperature, and then to 300 K in a few ps. VASP, in r²SCAN+rVV10 without spin, then relaxed each glass's atoms and volume at 0 K. Springs kept the hot anions from pairing. So fast a quench leaves more disorder than a real glass has, and the composition may really crystallise or unmix.", "cell": "Number 1 of 6. One cell's values scatter about the glass's.", "atoms_in_the_cell": {"Ge": 6, "O": 66, "Ta": 12, "Zr": 12}, "structure": {"method": "A learned potential's quench, last relaxed in r²SCAN+rVV10 by our DFT code.", "cubic_cell_side_angstrom": 10.937, "positions_angstrom": {"Ge": [[3.83, 5.99, 1.43], [10.76, 0.35, 4.51], [8.36, 9.81, 1.16], [9.24, 3.03, 4.77], [2.06, 9.46, 3.3], [0.42, 2.69, 1.44]], "O": [[5.83, 2.9, 6.81], [1.89, 8.64, 4.81], [10.65, 4.32, 1.77], [6.94, 0.7, 7.57], [5.44, 10.34, 9.45], [4.33, 3.99, 9.69], [1.94, 4.53, 8.77], [7.76, 3.83, 0.99], [9.59, 1.52, 3.88], [7.34, 8.55, 0.59], [1.7, 3.03, 0.39], [6.01, 1.79, 1.47], [3.92, 1.42, 10.48], [7.87, 0.44, 0.05], [8.65, 5.9, 2.32], [8.52, 2.8, 6.32], [6.72, 6.53, 6.82], [5.31, 10.24, 0.99], [0.57, 10.48, 3.17], [6.18, 9.25, 3.93], [5.05, 9.16, 6.66], [2.76, 2.06, 7.7], [1.17, 2.62, 3.01], [1.99, 5.51, 5.17], [6.41, 2.37, 9.67], [9.31, 8.72, 2.48], [1.12, 1.09, 5.44], [3.76, 8.07, 9.32], [7.36, 4.45, 8.51], [7.83, 5.93, 10.48], [2.93, 5.91, 10.9], [2.59, 10.19, 7.49], [0.61, 1.33, 9.6], [10.74, 5.8, 6.84], [9.75, 7.91, 5.37], [4.64, 7.54, 1.36], [2.97, 5.31, 2.79], [4.22, 5.3, 6.93], [4.6, 6.84, 4.55], [3.46, 3.24, 4.96], [2.17, 6.92, 7.62], [10.18, 4.59, 9.9], [5.61, 4.33, 4.36], [1.81, 8.43, 1.92], [0.83, 7.48, 9.64], [0.07, 6.5, 3.66], [1.6, 9.72, 10.14], [9.08, 7.4, 8.19], [3.49, 10.44, 3.22], [7.77, 10.84, 2.48], [9.86, 10.51, 5.77], [7.45, 6.7, 4.18], [5.42, 5.02, 1.41], [7.64, 9.1, 6.57], [8.04, 3.46, 3.52], [6.74, 8.35, 8.94], [10.27, 6.88, 0.61], [0.46, 8.68, 7.26], [10.55, 4.08, 4.8], [4.32, 0.79, 5.61], [9.97, 10.0, 0.32], [6.25, 1.49, 3.95], [9.51, 10.3, 8.58], [8.98, 2.05, 8.96], [5.6, 6.22, 9.58], [9.93, 1.75, 0.94]], "Ta": [[7.47, 2.58, 7.9], [9.56, 9.13, 7.08], [2.09, 8.7, 8.65], [9.88, 0.73, 9.94], [5.2, 2.49, 5.15], [6.31, 9.87, 7.77], [7.42, 6.54, 8.5], [5.64, 0.9, 10.73], [3.87, 5.21, 5.17], [9.27, 7.28, 3.6], [2.65, 0.78, 6.46], [9.36, 5.28, 0.5]], "Zr": [[7.99, 1.87, 2.01], [5.49, 8.48, 10.76], [0.84, 7.14, 5.76], [0.36, 5.74, 8.65], [5.46, 10.73, 2.98], [6.23, 4.37, 10.43], [0.5, 8.53, 0.46], [1.07, 4.59, 3.49], [6.89, 5.06, 2.9], [2.6, 2.76, 9.64], [6.08, 7.89, 5.33], [3.62, 5.86, 8.92]]}}, "density": {"method": "The volume that VASP's r²SCAN+rVV10 gave after the learned potential's quench.", "known_error": "It was 4% from the measured density (root mean square) in 45 oxide glasses and dense films.", "g_per_cm3": 6.04}, "thermal_conductivity": {"method": "Calculated by the harmonic theory of Allen and Feldman, in r²SCAN+rVV10 without spin, by our plane-wave PAW DFT code. That relaxed the cell's atoms again at its volume, to 0.003 eV/Å, and found its force constants by perturbation theory, at 500 eV and Γ. They were interpolated to 4×4×4 wavevectors, with the long-ranged forces of the Born charges. A mode's diffusivity sums its couplings to the others by the heat flux, and we gave that sum's delta function a Gaussian's standard deviation of 1.1 meV, which is four spacings of the lower half of the modes. The modes have Bose–Einstein statistics, and the structure is frozen at every temperature. Anharmonicity, the long free paths of sound waves, any electrons' heat and a film's interfaces are left out.", "known_error": "It usually reads low, and it failed its check on films. For about 55 bulk oxide glasses at room temperature, it gave a median 0.8 of the measured value, and 0.65 to 1.1 for eight in ten. About a quarter of those were measured as diffusivities, which we multiplied by our own heat capacities. For 19 oxide and nitride films the median was 0.8 too, but that range was 0.5 to 1.6, and it predicted the changes between one laboratory's films no better than assuming none. In–Zn and In–Ga–Zn oxides read 0.45 to 0.75, and no oxide of Hf or Zr could be checked. Other temperatures are nearly unchecked, and the cold values can be much lower still, as Si₃N₄'s was at 100 K.", "cautions": ["Some of these results are doubtful; see the notes after them."], "at_300_k_w_per_m_k": 0.763, "along_x_y_and_z_at_300_k_w_per_m_k": [0.721, 0.767, 0.802], "by_temperature_w_per_m_k": {"100 K": 0.403, "150 K": 0.542, "200 K": 0.64, "250 K": 0.711, "300 K": 0.763, "400 K": 0.831, "500 K": 0.871, "600 K": 0.896}, "notes_on_the_results": {"cautions": ["In this cell, some interpolated modes away from Γ are imaginary, and are left out."]}}, "dielectric_response": {"method": "Perturbation theory in r²SCAN+rVV10 by our DFT code, on a shifted 2×2×2 mesh, with the ions' part from the harmonic modes at Γ. One soft mode can dominate that part in a cell.", "known_error": "These weren't themselves checked against measurements. In 356 oxide cells both constants were a median 2% above those of a method in VASP, whose static constant erred by about 25% against measured oxides. That one was 1.6 to 1.8 times too high for five of nine films with much La or Zr, and only 0.4 to 0.6 of the four highest measured constants, those of Nb₂O₅, SrTa₂O₆, LaLuO₃ and a bismuth borate.", "electronic_dielectric_constant": 4.06, "static_dielectric_constant": 16.8, "mean_born_charges_e": {"Ge": 3.89, "O": -2.38, "Ta": 5.91, "Zr": 5.24}}, "run_times": ["r²SCAN+rVV10 relaxation, perturbation theory with a field and Allen–Feldman sums in our DFT code (96 atoms): 529 s on 16 vCPUs (AMD EPYC)."]}